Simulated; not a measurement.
{"fragment": "PH", "formula": "PH", "face": "Pt(111)", "about": "Part of a network of reactions for the thermal atomic layer deposition of Pt on itself. The slab was cut from the crystal at rev-vdW-DF2's lattice (a = 3.954 Å), and is 6.8 Å thick, with its lowest 50% of atoms held. In rev-vdW-DF2's tests of this slab with Cl, CO and an adatom, a finer k-mesh than the energies' moved an energy of adsorption by up to 0.02 eV (1.5%), a wider cell (where the site was the same) by 0.03 eV (1.7%), and more held layers by 0.04 eV (2.7%), where the percentages are of those energies' mean size.", "method": "Plane-wave PAW DFT. rev-vdW-DF2 made the structures and vibrations, from starts that learned potentials proposed, and r²SCAN+rVV10, optB88-vdW and RPBE are single points on those structures. optB88-vdW is close kin to rev-vdW-DF2, so their agreement shows little, and RPBE has no dispersion, so it binds large fragments too weakly. A star marks what is adsorbed. Each fragment is alone in its cell on a clean face, where a film that grows is crowded and rough. Energies are electronic, with no zero-point energy unless they say so. The slab is Pt76, with its lowest 38 atoms held, in a cell of 1.29 nm² by 22.5 Å, with a dipole correction. Its k-mesh is 2×2 shifted for structures and 3×3 shifted for energies, which are extrapolated from a Gaussian smearing of 0.2 eV. Each energy had a search for lower electronic states. rev-vdW-DF2's also tested for a magnet, and the other methods have spin only where it found one. Free molecules and solids were relaxed in rev-vdW-DF2 too, in cells and meshes of their own, and each method has one cutoff for them and the slab. Atoms count as bonded within 1.22 times the sum of their covalent radii plus 0.1 Å, and hollows of different stacking aren't told apart. Wavenumbers are with the slab held still, so by the reduced mass the stretch of a bond to one of its atoms is too low, by up to about half where that atom is much the lighter.", "search": "The learned potential PET-MAD relaxed 32 starts, which were made by docking it at random sites. It then tried 16 changes to the lowest. Another learned potential relaxed 48 more starts. DFT relaxed 2 of the proposed structures.", "known_errors": ["Against 9 binding energies of H, O and small molecules on Ru, Rh and Ir, derived from measurements, the mean absolute error was 0.33 eV (29% of the mean size) in rev-vdW-DF2, 0.49 (43%) in r²SCAN+rVV10, 0.33 (29%) in optB88-vdW and 0.29 (25%) in RPBE. In rev-vdW-DF2, all of them were too strong. RPBE's error is mostly that of NH₃ and two alkanes, which it binds too weakly or not at all. In rev-vdW-DF2, 7 differences between them of over 0.2 eV (0.61 on average) were 25% off, and 100% had the right sign. So rev-vdW-DF2 missed our pass mark (0.2 eV and 25%, with differences under 50% off and 85% right in sign). Trends between faces are barely tested. No measured case had a halogen, a precursor or a large ligand, or was on Mo or a compound.", "A random 75 early fragments were searched again, about three times as hard and from another seed. In rev-vdW-DF2 that found a state over 0.1 eV lower (3% of a mean formation energy) in 6 of them, by at most 0.8 eV. The larger ones among them had had about 50 to 65 starts on PET-MAD, where later ones have 112."], "first_starts_that_became_something_else_on_PET-MAD": {"H* + P*": 14}, "formation_energy_eV": {"reaction": "PH3(g) → PH* + H2(g)", "rev-vdW-DF2": -2.33, "r²SCAN+rVV10": -2.73, "optB88-vdW": -2.2, "RPBE": -1.73, "range": "1.00 eV, 44% of their mean size (0.53 eV without RPBE)", "signs": "agree"}, "in_rev-vdW-DF2": {"bonded": "P to 3 Pt", "bonds_to_the_slab_Å": {"P1–Pt(s)": [2.22, 2.22, 2.23]}, "own_bonds_Å": {"P1–H2": 1.43}, "bader_charge_e": 0.5, "bader_charges_e": {"P1": 0.88, "H2": -0.38}, "work_function_eV": {"clean": 5.95, "with_it": 5.58}, "d_band_centre_of_the_bonded_atoms_when_clean_eV": -2.18, "largest_move_of_a_slab_atom_Å": 0.21, "wavenumbers_cm-1": "311 312 364 535 542 2283", "poses_and_their_eV_above_it_on_the_structures_mesh": [["P to 3 Pt", 0.0], ["P to 3 Pt", 0.17]], "structure_Å": "P1 0.00 0.00 1.44; H2 0.00 0.00 2.87; Pt(s) -0.71 -1.65 0.12; Pt(s) -1.07 1.43 0.12; Pt(s) 1.78 0.20 0.12"}, "run_times": ["a search for a fragment's poses with the learned potential PET-MAD (78 atoms): 236 s on 16 vCPUs (Intel Xeon).", "relaxations with a learned potential, and not DFT (78 atoms): 10 s on one shared H100.", "rev-vdW-DF2 relaxation of a slab, 3 runs (76 to 78 atoms): 85 to 146 s each on 16 vCPUs (AMD EPYC, Intel Xeon).", "rev-vdW-DF2 single point on a slab, with a search for lower electronic states, 3 runs (76 to 78 atoms): 46 to 1,141 s each on 16 vCPUs (AMD EPYC, Intel Xeon).", "r²SCAN+rVV10 single point on a slab, with a search for lower electronic states, 2 runs (76 to 78 atoms): 208 to 367 s each on 16 vCPUs (AMD EPYC, Intel Xeon).", "optB88-vdW single point on a slab, with a search for lower electronic states, 2 runs (76 to 78 atoms): 70 to 71 s each on 16 vCPUs (AMD EPYC).", "RPBE single point on a slab, with a search for lower electronic states, 2 runs (76 to 78 atoms): 78 to 105 s each on 16 vCPUs (AMD EPYC, Intel Xeon).", "rev-vdW-DF2 force constants of an adsorbate by finite differences in the DFT code (78 atoms): 300 s on 16 vCPUs (AMD EPYC)."]}